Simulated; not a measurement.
{"formula": "Ba2P2TeO9", "space_group": "P-1", "property": "band gap", "method": {"name": "HSE06, without phonons or spin–orbit coupling, but for the values that name the coupling", "program": "dft"}, "notes": ["HSE06's band edges were sought on its k-mesh, at points where the ground state's bands lie at or near their edges, and where its own levels pointed to a narrower gap. So a place that symmetry doesn't fix is usually taken from those bands, and is only rough.", "The change that spin–orbit coupling makes to the gap is from HSE06 made self-consistent with it.", "Coordinates of k are in the reciprocal axes of the conventional cell."], "structure": {"cell": {"a": 6.955, "b": 7.407, "c": 8.934, "alpha": 76.84, "beta": 80.1, "gamma": 75.66}, "sites": [["Ba", "2i", 0.1027, 0.3834, 0.2434], ["Ba", "2i", 0.3673, 0.8052, 0.4173], ["P", "2i", 0.1381, 0.1213, 0.6463], ["P", "2i", 0.3775, 0.5193, 0.8172], ["Te", "2i", 0.3525, 0.8883, 0.9555], ["O", "2i", 0.0366, 0.7083, 0.3494], ["O", "2i", 0.0687, 0.9352, 0.6745], ["O", "2i", 0.199, 0.5261, 0.94], ["O", "2i", 0.2767, 0.1104, 0.7763], ["O", "2i", 0.2799, 0.149, 0.4942], ["O", "2i", 0.3302, 0.5211, 0.6568], ["O", "2i", 0.3792, 0.0726, 0.0998], ["O", "2i", 0.4476, 0.6544, 0.1439], ["O", "2i", 0.4688, 0.6999, 0.8051]], "relaxed_in": "r²SCAN", "starting_structure": "a calculated one from the Materials Project"}, "values": {"band_gap_eV": 5.16, "gap_type": "indirect, but nearly direct", "valence_top_at": "near k = (0.4, 0.45, 0.41)", "conduction_bottom_at": "zone-boundary point k = (0.5, 0.5, 0)", "least_direct_gap_eV": 5.18, "least_direct_gap_at": "zone-boundary point k = (0.5, 0.5, 0.5)", "band_gap_with_spin_orbit_eV": 5.12, "least_direct_gap_with_spin_orbit_eV": 5.15}, "ground_state": {"method": "r²SCAN", "program": "dft", "energy_above_hull_meV_per_atom": 0, "band_gap_eV": 4.15, "band_gap_with_spin_orbit_eV": 4.12, "magnetic_order": "none"}, "notes_on_the_results": {"on_the_method": {"known_error": "In our tests on crystals other than halides to which it gave 4 to 6 eV, HSE06 missed 14 measured band gaps by 0.4 eV on average, nearly always too narrow, and 28 edges of absorption by as much, either way."}}, "run_times": {"this_property": ["HSE06 single point with band energies, 2 runs (28 atoms, bands at 3 k-points): 31 s (18 k-points) and 33 s (12 k-points) on 16 vCPUs (AMD EPYC).", "HSE06+SOC single point with band energies (28 atoms, 12 k-points, bands at 3 k-points): 2.5 min on 32 vCPUs (AMD EPYC).", "Together these used 96 vCPU-minutes."]}}